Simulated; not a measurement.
{"formula": "RbInZrBr6", "space_group": "P-31c", "property": "relaxed structure and formation energy", "method": {"name": "r²SCAN+rVV10", "program": "dft"}, "notes": ["A learned potential took the relaxation's first steps, and DFT finished it. No distortion of lower symmetry was looked for, except any that an order of spins or orbitals brings, so the crystal may be unstable against one.", "The hull is built from a list of measured and predicted phases of these elements, in the same method. Most of those were relaxed by a learned potential and then loosely by DFT, which in a few left the potential's cell as it was.", "In our tests the cohesive energies of 22 transition metals missed by 0.4 eV per atom on average, and a compound carries its elements' errors in proportion.", "Our list of phases has no other structure of this formula, so none was compared.", "The gap of a halide in r²SCAN+rVV10 is typically 25 to 35% too narrow, by our tests."], "structure": {"cell": {"a": 7.861, "c": 12.643}, "sites": [["Rb", "2b", 0, 0, 0], ["In", "2c", "1/3", "2/3", 0.25], ["Zr", "2d", "2/3", "1/3", 0.25], ["Br", "12i", 0.0549, 0.3974, 0.6299]], "relaxed_in": "r²SCAN+rVV10", "before_relaxation": {"source": "a calculated one from the Alexandria database", "space_group": "P-31c", "cell": {"a": 7.925, "c": 13.87}, "sites": [["Rb", "2b", 0, 0, 0], ["In", "2c", "1/3", "2/3", 0.25], ["Zr", "2d", "2/3", "1/3", 0.25], ["Br", "12i", 0.0563, 0.3963, 0.6391]]}}, "values": {"formation_energy_eV_per_atom": -1.488, "energy_above_hull_meV_per_atom": 65, "cohesive_energy_eV_per_atom": 3.53, "band_gap_eV": 2.32, "gap_is_direct": false, "least_direct_gap_eV": 2.35, "density_g_per_cm3": 3.78, "volume_Å3_per_atom": 37.59, "magnetic_order": "none", "dimensions_of_bonding": 3, "is_polar": false, "nearest_neighbours_Å": {"Zr–Br": 2.64, "In–Br": 3.22, "Rb–Br": 3.36}, "neighbours": {"Rb": "6 Br at 3.36 Å [RbBr₆ octahedron, angles 82 to 98°]", "In": "6 Br at 3.22 Å", "Zr": "6 Br at 2.64 Å [ZrBr₆ octahedron]", "Br": "1 Zr at 2.64 Å, 1 In at 3.22 Å and 1 Rb at 3.36 Å"}, "lowest_mixture_of_other_formulas": [{"formula": "Rb2ZrBr6", "space_group": "Fm-3m", "share_of_atoms": 0.5, "formation_energy_eV_per_atom": -1.861, "structure_is_by_analogy": true}, {"formula": "In2ZrBr6", "space_group": "P2_1/c", "share_of_atoms": 0.5, "formation_energy_eV_per_atom": -1.244, "structure_is_from": "OQMD"}], "energy_above_that_mixture_meV_per_atom": 65}, "notes_on_the_results": {"notes": ["Through its 6 Br, In shares edges with 3 Zr. Through its 6 Br, Zr shares edges with 3 In. That count leaves out Rb.", "The formation energy is relative to bcc Rb, fcc In, ω-Zr (lower in r²SCAN+rVV10 than its usual form) and solid Br₂.", "No moments survive from a start with parallel spins.", "The band gap is indirect, from a point near k = (0.33, 0.33, 0.11) to Γ. The least direct gap lies at a point near k = (0.37, −0.19, 0.15). Here k is in the reciprocal axes of the conventional cell."], "on_the_method": {"known_error": "On compounds with a large volume per atom in our tests, it missed measured formation enthalpies by 0.06 eV per atom and volumes by 1.7% on average. Its competing phases and elements may have used any of our builds. Put on one zero, their energies agreed within 0.13 meV per atom in nine of ten, but about one magnetic run in fifty ended in another state."}}, "run_times": {"relaxation_and_ground_state": ["The learned potential PET-MAD, first guess at the structure, which DFT may not use (18 atoms): 13 s on 4 vCPUs (Intel Xeon).", "r²SCAN+rVV10 single point (18 atoms, 18 k-points, spin-polarised): 25 s on 4 vCPUs (Intel Xeon).", "r²SCAN+rVV10 relaxation, 3 runs (18 atoms): from 4 s (18 k-points, 2 steps) to 20 s (18 k-points, 6 steps) on 16 vCPUs, summing to 35 s.", "r²SCAN+rVV10 single point with band energies, 3 runs (18 atoms, 18 k-points): from 5 s (bands at 21 k-points) to 9 s (bands at 11 k-points) on 16 vCPUs, summing to 21 s.", "Together these used 17 vCPU-minutes."]}}